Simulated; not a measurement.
{"formula": "SrAlO(BO3)", "space_group": "Pccn", "property": "surface energy and band edges", "of": {"face": "(0 1 0)", "termination": "O, with Sr at 0.42 Å, O at 0.79 Å and B at 1.32 Å beneath it as cut"}, "method": {"name": "r²SCAN on a slab, with HSE06 for the band edges that are marked so", "program": "dft", "known_error": "In our tests on ten faces, ionisation energies were on average 0.4 eV off in HSE06 and 0.8 in r²SCAN, and up to 1.1 and 1.7 too low (MgO), and seven faces' affinities 0.3 and 0.4 eV off on average, and up to 0.9 and 1.2; the surface energy is untested."}, "notes": ["The band edges are the crystal's own, and leave out the face's states in the gap.", "The cut breaks 7.8 Sr–O (2.45 Å) bonds per nm², for the two new faces together.", "The slab is bare and stoichiometric. A learned potential (PET-OMat) chose its cut and starting positions, from which r²SCAN relaxed it, with its middle held. A reconstruction may have been missed.", "The remaining notes are on the crystal's structure and ground state.", "The gap in r²SCAN is typically 20 to 30% too narrow, by our tests."], "caution": "The crystal's structure or ground state is in some doubt; see the notes after the results.", "structure": {"cell": {"a": 8.894, "b": 14.256, "c": 5.799}, "sites": [["Sr", "8e", 0.081, 0.1508, 0.2102], ["Al", "8e", 0.2091, 0.5712, 0.6282], ["B", "8e", 0.0977, 0.0873, 0.7136], ["O", "8e", 0.0262, 0.5384, 0.7188], ["O", "8e", 0.1164, 0.1801, 0.7629], ["O", "8e", 0.1965, 0.6244, 0.3571], ["O", "8e", 0.2093, 0.0429, 0.5856]], "relaxed_in": "r²SCAN", "starting_structure": "a calculated one from the Materials Project", "slab": {"atoms": 112, "thickness_A": 28.5, "surface_cell": {"a": 5.8, "b": 8.89, "gamma": 90.0}}}, "values": {"surface_energy_J_per_m2": 0.43, "ionisation_energy_eV": 6.1, "electron_affinity_eV": 1.14, "ionisation_energy_hse06_eV": 6.91, "electron_affinity_hse06_eV": 0.87, "gap_at_face_eV": 4.83, "filled_surface_states_above_valence_top_eV": 0.12, "tensile_surface_stress_averaged_over_directions_N_per_m": 0.0, "outer_atoms_move_out_from_slab_middle_A": {"O": -0.09}}, "ground_state": {"method": "r²SCAN", "program": "dft", "energy_above_hull_meV_per_atom": 70, "magnetic_order": "none"}, "notes_on_the_results": {"notes": ["The remaining notes are on the crystal's structure and ground state.", "The crystal's relaxation moved far from the starting structure.", "Another structure of this formula, one from OQMD in space group Pccn too but with its atoms arranged differently, lies 69 meV per atom below the crystal."]}, "run_times": {"this_property": ["The learned potential PET-OMat, first guess at the structure, which DFT may not use (56 atoms): 19 s on 4 vCPUs (AMD EPYC).", "The learned potential PET-OMat, screening and relaxations of candidate slabs, 4 runs: from 4.2 min (at most 128 atoms, 1 face) to 25 min (at most 200 atoms, 6 faces) on 16 vCPUs (AMD EPYC), summing to 54 min.", "r²SCAN relaxation in a fixed cell, 8 runs (cell with vacuum): from 18 s (56 atoms, 6 k-points, 5 steps) to 2.6 min (168 atoms, 6 k-points, 13 steps) on 16 vCPUs (AMD EPYC), summing to 7.6 min.", "r²SCAN single point, 13 runs: from 13 s (56 atoms, 24 k-points) to 2.1 min (168 atoms, 8 k-points, cell with vacuum) on 16 vCPUs, summing to 10 min.", "r²SCAN single point (56 atoms, 6 k-points, cell with vacuum): 25 s on 4 vCPUs (AMD EPYC).", "r²SCAN single point with band energies, 5 runs: from 9 s (56 atoms, 18 k-points, bands at 1 k-point) to 4.3 min (168 atoms, 8 k-points, bands at 18 k-points, cell with vacuum) on 16 vCPUs (AMD EPYC), summing to 14 min.", "r²SCAN single point with band energies (56 atoms, 8 k-points, bands at 1 k-point): 22 s on 4 vCPUs (AMD EPYC).", "HSE06 single point with band energies (56 atoms, 8 k-points, bands at 1 k-point): 29 s on 32 vCPUs (AMD EPYC).", "HSE06 single point, 3 runs (cell with vacuum): from 72 s (56 atoms, 6 k-points) to 2.4 min (112 atoms, 3 k-points) on 16 vCPUs (AMD EPYC), summing to 5.9 min.", "Together these used 25 vCPU-hours.", "These runs were for 4 cuts of its faces together."]}}